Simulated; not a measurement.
{"formula": "TiS2", "space_group": "R-3m", "property": "one free layer's structure and bands, and the energy to peel it off the crystal", "method": {"name": "r²SCAN+rVV10, with HSE06 for the gap that is marked so", "program": "dft", "known_error": "In our tests its exfoliation energies lay within the wide scatter of measurements for three crystals and 35% under the one measurement for a fourth, the gaps of 11 monolayers were on average a fifth narrower than tunnelling spectra give on a substrate (which itself narrows them), and the ionisation energies of three dichalcogenides were within 0.15 eV of the usual values on a substrate, so that with the narrow gaps their affinities came out 0.4 to 0.6 eV too large, while wide-gap BN's ionisation energy was 1.5 eV too small. Those tests were all without HSE06."}, "notes": ["The layer's values leave out spin–orbit coupling.", "The shortest contact between the crystal's layers is S–S.", "The layer was relaxed with about 14 Å of vacuum between its images, keeping its symmetry, and wasn't tested for distortions or unstable vibrations. Its cell is converged to about 0.3% by its stress, with any steps made between relaxations in fixed cells.", "The space group and the ground state are the bulk crystal's, as are the sizes of the errors in the later notes, though their warnings about the method hold for the layer too.", "The remaining notes are on the crystal's structure and ground state.", "A crystal with this formula and space group has been made, but this one began from another, predicted structure, and needn't have the same arrangement of atoms."], "caution": "Some of these results are doubtful; see the notes after them.", "structure": {"free_layer": {"layer_group_in_its_standard_setting": "p-3m1", "cell": {"a": 3.411, "b": 3.411, "gamma": 120.0}, "columns": ["element", "x", "y", "height_Å"], "atoms": [["Ti", 0.0, 0.0, 0.0], ["S", 0.3333, 0.6667, -1.406], ["S", 0.6667, 0.3333, 1.406]], "relaxed_in": "r²SCAN+rVV10"}, "bulk_crystal": {"cell": {"a": 3.411, "c": 35.03}, "sites": [["Ti", "6c", 0, 0, 0.0819], ["S", "6c", 0, 0, 0.2112], ["S", "6c", 0, 0, 0.3752]], "relaxed_in": "r²SCAN+rVV10", "starting_structure": "a calculated one from the Alexandria database"}}, "values": {"exfoliation_energy_meV_per_Å2": 19.8, "exfoliation_energy_meV_per_atom": 66, "exfoliation_energy_from_a_better_stacking_meV_per_Å2": 21.3, "layer_band_gap_eV": 0.29, "layer_gap_is_direct": false, "layer_least_direct_gap_eV": 0.62, "layer_valence_top_at": "Γ", "layer_conduction_bottom_at": "M", "layer_band_gap_hse06_eV": 0.79, "layer_ionisation_energy_eV": 6.08, "layer_electron_affinity_eV": 5.79, "layer_magnetic_order": "none", "layer_thickness_between_outermost_nuclei_Å": 2.81, "layer_strain_when_freed_percent": 0.0, "layer_spacing_in_the_crystal_Å": 5.84, "shortest_contact_between_layers_Å": 3.53}, "ground_state": {"method": "r²SCAN+rVV10", "program": "dft", "energy_above_hull_meV_per_atom": 5, "magnetic_order": "none"}, "notes_on_the_results": {"notes": ["By an estimate from runs of rigid layers, the crystal would gain 1.5 meV/Å² by sliding its layers to another stacking.", "Where the edges lie is less sure than the gap, since other valleys may come close.", "In HSE06, by the DFT code, at the same positions and without spin–orbit coupling, the layer's gap is 0.79 eV, indirect by 0.39 eV. The crystal's gap in HSE06 is 0.58 eV.", "The remaining notes are on the crystal's structure and ground state.", "The crystal lies 5 meV per atom above another structure of this formula, one from the Materials Project in space group P-3m1.", "In r²SCAN+rVV10, a gap as narrow as this crystal's is often half the real one, or less."]}, "run_times": {"this_property": ["r²SCAN+rVV10 single point, 9 runs: from 3 s (3 atoms, 81 k-points, cell with vacuum) to 10 s (6 atoms, 324 k-points) on 4 vCPUs (AMD EPYC), summing to 65 s.", "r²SCAN+rVV10 single point, 2 runs (6 atoms, 324 k-points): 5 to 9 s each on 16 vCPUs (AMD EPYC).", "r²SCAN+rVV10 relaxation in a fixed cell, 2 runs (3 atoms, 81 k-points, cell with vacuum): 6 s (3 steps) and 7 s (2 steps) on 4 vCPUs (AMD EPYC).", "r²SCAN+rVV10 single point with band energies, 2 runs (3 atoms, 81 k-points, cell with vacuum): 5 s (bands at 22 k-points) and 6 s (bands at 103 k-points) on 4 vCPUs (AMD EPYC).", "HSE06 single point with band energies, 2 runs: 9 s (6 atoms, 128 k-points, bands at 1 k-point) and 12 s (3 atoms, 144 k-points, bands at 2 k-points) on 16 vCPUs (AMD EPYC).", "HSE06 single point, 2 runs: 7 s (6 atoms, 128 k-points) and 8 s (3 atoms, 144 k-points) on 16 vCPUs (AMD EPYC).", "Together these used 19 vCPU-minutes."]}}